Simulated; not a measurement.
{"formula": "Zr6MnSb2", "space_group": "P-62m", "property": "orbital make-up of the electronic states", "method": {"name": "r²SCAN, with Löwdin's projections of the states", "program": "our DFT code", "known_error": "In our tests on 61 crystals, our DFT code and VASP agreed within 0.05 eV on a centre and 1 point on a share nine times in ten, but another choice of orbitals often changes a share by 10 to 60% of itself, and typically moves a centre by 0.1 eV, or by 0.3 for an early metal's d and 0.7 for a metal's p."}, "notes": ["Our DFT code projects the states on free atoms' orbitals, made orthogonal by Löwdin's method, and our own script averages over energy, so counts and shares are approximate.", "A shell's centre is the mean energy of the middle 80% of its filled states, over all its element's atoms, and its marks are the means around their 10% and 90% points. Its count includes its share of the bonds, so a formally empty shell has one too.", "Energies are from the Fermi level, and states are counted down to −12 eV, or −17 for Zr 4d, Sb 5s and Sb 5p. A shell may have gaps between its marks, so its centre is a mean and needn't be a level. Weight in a distant band can pull a mark far out, and the centre too.", "Densities of states are of both spins, and are converged to about 5%, except beside narrow peaks and in dips. Those at the Fermi level are averaged over about 0.1 eV, so beside a steep edge they take in its tail.", "The rest of the states lies in shells that aren't named, such as most elements' outer s, or in no orbital, as between the atoms. Most metals' empty p shells aren't projected on, so their neighbours' counts and shares take in part of that weight.", "These states are calculated without spin–orbit coupling, which would split Sb 5p.", "The remaining notes are on the crystal's structure and ground state.", "r²SCAN can give a metal moments that are too large, or that the real one lacks, and can choose the wrong order."], "values": {"filled_shells": {"Zr 4d": {"electrons_per_atom": 3.2, "centre_eV": -1.63, "lower_mark_eV": -4.2, "upper_mark_eV": -0.3}, "Mn 3d": {"electrons_per_atom": 5.7, "centre_eV": -2.51, "lower_mark_eV": -3.2, "upper_mark_eV": -0.8}, "Sb 5s": {"electrons_per_atom": 1.5, "centre_eV": -10.21, "lower_mark_eV": -10.8, "upper_mark_eV": -8.2}, "Sb 5p": {"electrons_per_atom": 3.7, "centre_eV": -3.58, "lower_mark_eV": -5.0, "upper_mark_eV": -1.6}}, "states_at_the_fermi_level_per_eV_per_atom": 0.56, "mean_states_per_eV_per_atom_in_ranges_from_the_fermi_level": {"−1.5 to 0 eV": 1.05, "−0.3 to 0 eV": 0.76, "0 to 0.3 eV": 0.61, "0 to 1.5 eV": 0.74}, "shares_at_the_fermi_level_percent": {"Zr 4d": 80, "Mn 3d": 9, "Sb 5p": 2, "the rest": 8}, "states_at_the_fermi_level_per_eV_per_atom_of_its_element": {"Zr 4d": 0.68, "Mn 3d": 0.45, "Sb 5s": 0.004, "Sb 5p": 0.06}}, "structure": {"cell": {"a": 7.754, "c": 3.773}, "sites": [["Zr", "3f", 0.4022, 0, 0], ["Zr", "3g", 0.7575, 0, 0.5], ["Mn", "1a", 0, 0, 0], ["Sb", "2d", "1/3", "2/3", 0.5]], "relaxed_in": "r²SCAN", "starting_structure": "a calculated one from the Open Quantum Materials Database"}, "ground_state": {"method": "r²SCAN", "program": "our DFT code", "energy_above_hull_meV_per_atom": 0, "magnetic_order": "antiferromagnetic"}, "notes_on_the_results": {"notes": ["Within 1.5 eV of the Fermi level the density of states, per eV and atom and averaged over about 0.1 eV, is highest (1.35) at −1.40 eV. It stays above half of that from −1.88 to −0.08 eV, which reaches beyond those 1.5 eV. Within 1.5 eV of the Fermi level it is lowest (0.56) at +0.05 eV."]}, "run_times": {"this_property": ["Our DFT code, r²SCAN single point with density of states (18 atoms, 150 k-points, 765-point k-mesh for the density of states, spin-polarised): 1.8 min on 16 vCPUs (AMD EPYC)."]}}